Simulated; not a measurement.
{"formula": "FeO", "space_group": "Fm-3m", "property": "cell", "units": {"volume": "Å³ per atom", "a": "Å", "c": "Å"}, "notes": ["A calculated cell leaves out zero-point and thermal expansion, unless its method names them.", "The starting structure is a measured one from the Crystallography Open Database, with 2 atoms in the primitive cell.", "Real wüstite lacks some of its Fe. This is ideal FeO, starting from the slightly rhombohedral cell that was measured at 10 K.", "The ground states with a U are in r²SCAN+U (U = 2.5 eV on Fe) and PBE+U (U = 3.5 eV on Fe).", "Each ground state has the lowest of a few collinear magnetic orders, which needn't be the real crystal's.", "A method without structure_from relaxed the crystal itself. Its time sums all of its runs on this crystal, with any search of magnetic orders. A method with structure_from starts from that ground state, whose runs its time leaves out, and so does one with relaxed_again_from, which then relaxes the crystal by its own method. Runs on elements and free atoms, which many crystals share, are mostly left out too. Machines differ, so like runs' times can differ severalfold. K-points are counted before symmetry."], "notes_on_several_methods": [{"methods": ["LDA", "AM05", "BLYP", "PBE", "PBEsol", "revPBE", "RPBE", "BEEF-vdW", "optB86b-vdW", "optB88-vdW", "PBE+D3", "rev-vdW-DF2", "revPBE+D3", "rVV10", "vdW-DF-cx", "vdW-DF2", "vdW-DF3-opt2", "LAK", "revTPSS", "r²SCAN", "r²SCAN+D3", "r²SCAN+rVV10"], "note": "The ground state's runs didn't search the filling of the open d or f shell, so a state of lower energy, perhaps with a gap, may have been missed."}], "calculated": {"learned potentials": [{"method": "PET-OMATPES (a learned potential that was trained on r²SCAN), at its own relaxed structure and not DFT's", "program": "UPET 0.3.1; MACE 0.3.16; ASE 3.30", "calculation": "a look by learned potentials", "values": {"volume": 9.68}, "vCPU_hours": 0.46, "longest_run": "The learned potentials MACE-MPA-0, PET-MAD, PET-OMat and PET-OMATPES, relaxation in each (8 atoms): 48 s on 4 vCPUs (AMD EPYC)"}], "the local density approximation": [{"method": "LDA", "program": "our DFT code", "values": {"volume": 8.8, "a": 2.74, "c": 8.127}, "magnetic_order": "antiferromagnetic", "vCPU_hours": 1.7, "longest_run": "Our DFT code, LDA relaxation (2 atoms, 17×17×17 k-mesh, spin-polarised, 9 steps): 2.0 min on 4 vCPUs (Intel Xeon)", "notes_on_the_results": {"notes": ["Its relaxed structure has space group R-3m."]}}], "GGAs": [{"method": "AM05", "program": "VASP 6.6.1", "values": {"volume": 9.29}, "magnetic_order": "antiferromagnetic"}, {"method": "BLYP", "program": "our DFT code", "values": {"volume": 10.27}, "magnetic_order": "antiferromagnetic, undecided", "vCPU_hours": 3.0, "longest_run": "Our DFT code, BLYP relaxation (8 atoms, 3,456 k-points, spin-polarised, 13 steps): 2.6 min on 16 vCPUs (Intel Xeon)", "notes_on_the_results": {"notes": ["Its relaxed structure has space group P4/nmm."]}}, {"method": "PBE", "program": "VASP 6.6.1", "values": {"volume": 9.77}, "magnetic_order": "antiferromagnetic, undecided"}, {"method": "PBE", "program": "our DFT code", "values": {"volume": 9.77}, "magnetic_order": "antiferromagnetic, undecided", "vCPU_hours": 1.8, "longest_run": "Our DFT code, PBE relaxation, unconverged (8 atoms, 432 k-points, spin-polarised, 30 steps): 92 s on 16 vCPUs (Intel Xeon)"}, {"method": "PBEsol", "program": "our DFT code", "values": {"volume": 9.27}, "magnetic_order": "antiferromagnetic", "vCPU_hours": 1.5, "longest_run": "Our DFT code, PBEsol relaxation (8 atoms, 486 k-points, spin-polarised, 24 steps): 83 s on 16 vCPUs (Intel Xeon)"}, {"method": "PBEsol", "program": "VASP 6.6.1", "values": {"volume": 9.28}, "magnetic_order": "antiferromagnetic"}, {"method": "revPBE", "program": "our DFT code", "values": {"volume": 10.04}, "magnetic_order": "antiferromagnetic, undecided", "vCPU_hours": 4.1, "longest_run": "Our DFT code, revPBE relaxation (8 atoms, 432 k-points, spin-polarised, 22 steps): 3.0 min on 16 vCPUs (Intel Xeon)"}, {"method": "RPBE", "program": "our DFT code", "values": {"volume": 10.14}, "magnetic_order": "antiferromagnetic, undecided", "vCPU_hours": 3.9, "longest_run": "Our DFT code, RPBE relaxation (8 atoms, 3,456 k-points, spin-polarised, 14 steps): 2.8 min on 16 vCPUs (Intel Xeon)"}], "GGAs with dispersion forces": [{"method": "BEEF-vdW", "program": "VASP 6.6.1", "values": {"volume": 10.02}, "magnetic_order": "antiferromagnetic, undecided"}, {"method": "optB86b-vdW", "program": "VASP 6.6.1", "values": {"volume": 9.5}, "magnetic_order": "antiferromagnetic"}, {"method": "optB88-vdW", "program": "VASP 6.6.1", "values": {"volume": 9.65}, "magnetic_order": "antiferromagnetic"}, {"method": "PBE+D3", "program": "our DFT code", "values": {"volume": 9.57}, "magnetic_order": "antiferromagnetic", "vCPU_hours": 1.2, "longest_run": "Our DFT code, PBE+D3 relaxation (8 atoms, 432 k-points, spin-polarised, 23 steps): 71 s on 16 vCPUs (Intel Xeon)"}, {"method": "rev-vdW-DF2", "program": "VASP 6.6.1", "values": {"volume": 9.61}, "magnetic_order": "antiferromagnetic", "notes_on_the_results": {"notes": ["Its relaxed structure has space group P4/nmm, to within 0.1 Å."]}}, {"method": "revPBE+D3", "program": "our DFT code", "values": {"volume": 9.62}, "magnetic_order": "antiferromagnetic, undecided", "vCPU_hours": 2.3, "longest_run": "Our DFT code, revPBE+D3 relaxation (8 atoms, 432 k-points, spin-polarised, 21 steps): 3.2 min on 16 vCPUs (Intel Xeon)"}, {"method": "rVV10", "program": "VASP 6.6.1", "values": {"volume": 9.87}, "magnetic_order": "antiferromagnetic"}, {"method": "vdW-DF-cx", "program": "VASP 6.6.1", "values": {"volume": 9.39}, "magnetic_order": "antiferromagnetic"}, {"method": "vdW-DF2", "program": "VASP 6.6.1", "values": {"volume": 10.56}, "magnetic_order": "antiferromagnetic, undecided", "notes_on_the_results": {"notes": ["Its relaxed structure has space group P4/nmm, to within 0.1 Å."]}}, {"method": "vdW-DF3-opt2", "program": "VASP 6.6.1", "values": {"volume": 9.56}, "magnetic_order": "antiferromagnetic", "notes_on_the_results": {"notes": ["Its relaxed structure has space group P4/nmm, to within 0.1 Å."]}}], "meta-GGAs": [{"method": "LAK", "program": "VASP 6.6.1", "values": {"volume": 9.89}, "magnetic_order": "antiferromagnetic"}, {"method": "revTPSS", "program": "VASP 6.6.1", "values": {"volume": 9.5}, "magnetic_order": "antiferromagnetic, undecided"}, {"method": "r²SCAN", "program": "VASP 6.6.1", "values": {"volume": 9.57}, "magnetic_order": "antiferromagnetic"}, {"method": "r²SCAN+D3", "program": "our DFT code", "values": {"volume": 9.49}, "magnetic_order": "antiferromagnetic", "vCPU_hours": 14, "longest_run": "Our DFT code, r²SCAN+D3 relaxation (8 atoms, 675 k-points, spin-polarised, 20 steps): 15 min on 16 vCPUs (Intel Xeon)"}, {"method": "r²SCAN+D4", "program": "our DFT code", "values": {"volume": 9.87}, "magnetic_order": "antiferromagnetic", "vCPU_hours": 23, "longest_run": "Our DFT code, r²SCAN+D4 relaxation, unconverged (8 atoms, 432 k-points, spin-polarised, 30 steps): 27 min on 16 vCPUs (Intel Xeon)", "notes_on_the_results": {"notes": ["Its relaxed structure has space group C2/m."]}}, {"method": "r²SCAN+rVV10", "program": "our DFT code", "values": {"volume": 9.48}, "magnetic_order": "antiferromagnetic", "vCPU_hours": 10, "longest_run": "Our DFT code, r²SCAN+rVV10 relaxation (4 atoms, 1,323 k-points, spin-polarised, 22 steps): 8.9 min on 16 vCPUs (Intel Xeon)"}], "functionals with a Hubbard U": [{"method": "PBE+U", "program": "our DFT code", "values": {"volume": 10.53, "a": 3.148, "c": 7.358}, "magnetic_order": "antiferromagnetic, undecided", "vCPU_hours": 1.8, "longest_run": "Our DFT code, PBE+U relaxation (2 atoms, 900 k-points, spin-polarised, 19 steps): 2.9 min on 4 vCPUs (Intel Xeon)", "notes_on_the_results": {"notes": ["Its relaxed structure has space group R-3m."]}}, {"method": "r²SCAN+U", "program": "our DFT code", "values": {"volume": 10.38}, "magnetic_order": "antiferromagnetic", "vCPU_hours": 3.0, "longest_run": "Our DFT code, r²SCAN+U relaxation (2 atoms, 900 k-points, spin-polarised, 30 steps): 8.7 min on 4 vCPUs (Intel Xeon)", "notes_on_the_results": {"notes": ["Its relaxed structure has space group I4/mmm, to within 0.1 Å."]}}, {"method": "r²SCAN+U, at 300 K with vibrations", "program": "Our DFT code; the learned potential PET-OMat", "structure_from": "r²SCAN+U", "calculation": "quasi-harmonic phonons", "magnetic_order_of_its_ground_state": "antiferromagnetic", "notes": ["Learned potentials only chose its wavevectors and screened its stability."], "values": {"volume": 10.52}, "details": {"volume": "and 10.38 without them"}, "vCPU_hours": 38, "longest_run": "Our DFT code, r²SCAN+U single point (12 atoms, 210 k-points, spin-polarised): 4.9 min on 16 vCPUs (Intel Xeon)", "notes_on_the_results": {"notes": ["Its relaxed structure has space group I4/mmm, to within 0.1 Å."]}}]}, "without_a_value": [{"methods": ["HSE06 in our DFT code", "HSE06+D3 in our DFT code", "HSEsol in our DFT code", "PBE0 in our DFT code", "B3LYP in our DFT code", "r²SCANh in our DFT code", "r²SCAN0 in our DFT code"], "why": "It gave no result. It was stopped before it finished."}, {"methods": ["SCAN in VASP"], "why": "Our set-up doesn't run it."}, {"methods": ["MS2 in VASP"], "why": "It gave no result. The electrons settled in another state when the bands were calculated."}, {"methods": ["r²SCAN-L in VASP"], "why": "Our set-up doesn't run it."}, {"methods": ["OFR2 in VASP"], "why": "Our set-up doesn't run it."}, {"methods": ["AFQMC on the volume"], "why": "Our set-up doesn't run it: As it's set up here, AFQMC walks closed shells at one k-point, so it takes only an insulator without moments, and this crystal isn't one."}], "notes_on_the_results": {"notes_on_several_methods": [{"methods": ["AM05", "PBE", "PBEsol", "revPBE", "RPBE", "BEEF-vdW", "optB86b-vdW", "optB88-vdW", "PBE+D3", "revPBE+D3", "rVV10", "vdW-DF-cx", "LAK", "revTPSS", "r²SCAN in VASP 6.6.1", "r²SCAN+D3", "r²SCAN+rVV10"], "note": "Its relaxed structure has space group P2_1/m."}]}}